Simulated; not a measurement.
{"formula": "Rb2LiTiBr6", "space_group": "C2/m", "property": "magnetic ordering temperature, exchange couplings and magnons", "method": {"name": "r²SCAN+U+rVV10 (U = 1.4 eV on Ti) fit to collinear orders' energies, with a classical Monte Carlo", "program": "The DFT code and UppASD 6.0.2", "known_error": "On oxides and fluorides with a U it was mostly too low, and came within a quarter of the measured ordering temperature for 7 of 9 in our first test but only 1 of 11 in a second, where it gave 0.1 to 2 times the measured one, and it was far too high for a ferromagnetic iodide."}, "notes": ["These values belong to the calculated collinear order, which may well not be the real one, and another order would have others.", "The couplings are from the energies of collinear orders, with the relaxed crystal held. 12 runs were made, in cells of up to 40 atoms. The k-meshes have 12 to 18 points.", "The model leaves out anisotropy, which can hold a collinear order against a small gain.", "The Curie–Weiss temperature is much rougher than an ordering temperature, and can have the wrong sign where couplings compete.", "A coupling's neighbours are the number of such pairs that an atom of its first site has, on average.", "With the same couplings, quantum spins S would have mean-field and Curie–Weiss temperatures (S + 1)/S times as large as these classical ones.", "With a U the couplings and magnons may still be too strong. Classical spins order too low, which can hide that in the temperature.", "The remaining notes are on the crystal's structure and ground state.", "In our tests on five chlorides and bromides, the gap in r²SCAN with a U was up to 1.5 eV too narrow.", "r²SCAN+U+rVV10 can choose the wrong magnetic order, or give one to a crystal that really has none.", "A U can give moments to a compound with one d electron that really has none, as it does the metal SrVO₃, and VO₂, whose ions really pair.", "With a U, an order of the d orbitals can distort a crystal far more than it really does."], "caution": "Some of these results are doubtful; see the notes after them.", "values": {"curie_temperature_K": null, "mean_field_temperature_K": null, "curie_weiss_temperature_K": -1.3, "model_keeps_the_order": false, "magnon_bandwidth_meV": null, "mean_spins_with_what_they_induce_μB": {"Ti": 1.0}, "chief_couplings": [{"pair": "Ti–Ti", "distance_Å": 6.31, "neighbours": 2, "J_meV": -0.01}, {"pair": "Ti–Ti", "distance_Å": 7.38, "neighbours": 4, "J_meV": -0.06}, {"pair": "Ti–Ti", "distance_Å": 7.38, "neighbours": 2, "J_meV": -0.04}]}, "structure": {"cell": {"a": 12.777, "b": 7.374, "c": 6.306, "beta": 92.61}, "sites": [["Rb", "4i", 0.3302, 0, 0.2594], ["Li", "2a", 0, 0, 0], ["Ti", "2c", 0, 0, 0.5], ["Br", "4i", 0.1657, 0, 0.7586], ["Br", "8j", 0.082, 0.2478, 0.2703]], "relaxed_in": "r²SCAN+U+rVV10 (U = 1.4 eV on Ti)", "starting_structure": "a calculated one, made by putting other elements into a structure from the Materials Project or the Crystallography Open Database and relaxing it with the learned potential PET-OMat"}, "ground_state": {"method": "r²SCAN+U+rVV10", "program": "dft", "energy_above_hull_meV_per_atom": 0, "magnetic_order": "ferromagnetic", "kind_of_order_is_decided_in_this_method": false}, "notes_on_the_results": {"notes": ["They are fitted to E = −Σ J e·e over pairs of unit vectors, so a positive J favours parallel spins. There are 3 couplings, out to 7.4 Å, which take in those of longer bonds. The fit misses the energies by 0.00 meV per spin, where those energies span 0.26 meV per spin. One of the orders lies 0.26 meV per spin below the calculated order.", "All of one atom's couplings add up to: Ti −0.33 meV.", "Cooled in UppASD, the model ends in a spiral with a period of about 9.0 Å, 0.26 meV per spin below this order. In that state the Ti–Ti pairs at 6.31 Å that are parallel in this order have a mean cosine of −1.00, and the Ti–Ti pairs at 7.38 Å that are parallel in this order have a mean cosine of −0.41.", "In a classical Monte Carlo (UppASD) the cooled state orders at 0.29 K, against 0.73 K in mean field. Since that state isn't the collinear order that was calculated, neither of its temperatures is given as a value.", "The remaining notes are on the crystal's structure and ground state.", "The crystal's relaxation began in space group P-3m1 with 10 atoms in the primitive cell, and didn't keep that symmetry.", "The magnetic order is undecided, since the lowest states are too close to rank with confidence.", "The gap depends on the order: in r²SCAN+U+rVV10 and on the same k-points, another state, with opposed spins and no net moment, has a gap that is 0.23 eV wider."]}, "run_times": {"this_property": ["r²SCAN+U+rVV10 single point, 12 runs (spin-polarised): from 9 s (20 atoms, 18 k-points) to 38 s (40 atoms, 12 k-points) on 16 vCPUs, summing to 3.0 min.", "UppASD, classical Heisenberg Monte Carlo temperature scan with the model's ground state (1 spin and 4 couplings per cell, supercells of some thousands of spins): 28 s on 16 vCPUs (AMD EPYC).", "Together these used 55 vCPU-minutes."]}}